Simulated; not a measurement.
{"formula": "YbPdAs", "space_group": "P-62m", "property": "Bader charges", "method": {"name": "r²SCAN, with Bader's analysis of the density", "program": "our DFT code", "known_error": "In our tests on over 100 crystals, our DFT code's and VASP's mean charges of an element differed by 0.01 e in the median, and by about 0.3 e at most, in perchlorates, where our DFT code's match a calculation with all the electrons."}, "notes": ["Sites are numbered by element in the order of the structure's list, and are given only where an element's atoms differ by 0.05 e or more.", "A Bader charge is not an oxidation state: in a salt it's usually smaller, and in an alloy it also counts how the atoms share the space.", "Our own script averages the atoms' charges, and gives any maximum of the density on a bond between two like atoms of a non-metal or metalloid to those atoms.", "Electrons between the atoms, as in an electride, count as an atom's unless the density has a maximum there.", "The values leave out spin–orbit coupling.", "The remaining notes are on the crystal's structure and ground state.", "r²SCAN binds trivalent Yb too weakly, by about 0.6 eV for each Yb atom beyond its usual error, and divalent YbCl₂ by 0.4, in our tests against measurement. It also puts Yb's filled 4f levels too high, which narrows the gap of a compound of divalent Yb or closes it."], "caution": "The crystal's structure or ground state is in some doubt; see the notes after the results.", "values": {"mean_charges_e": {"Yb": 1.5, "Pd": -0.5, "As": -1.0}, "charges_of_unlike_sites_e": {"As1": -0.62, "As2": -1.18}, "mean_basin_volumes_Å3": {"Yb": 15.2, "Pd": 19.9, "As": 22.0}}, "structure": {"cell": {"a": 6.983, "c": 4.053}, "sites": [["Yb", "3f", 0.413, 0, 0], ["Pd", "3g", 0.7515, 0, 0.5], ["As", "1a", 0, 0, 0], ["As", "2d", "1/3", "2/3", 0.5]], "relaxed_in": "r²SCAN", "starting_structure": "a calculated one from the Materials Project"}, "ground_state": {"method": "r²SCAN", "program": "our DFT code", "energy_above_hull_meV_per_atom": 0, "magnetic_order": "ferromagnetic", "kind_of_order_is_decided_in_this_method": false}, "notes_on_the_results": {"notes": ["The remaining notes are on the crystal's structure and ground state.", "The magnetic order is undecided, since the lowest states are too close to rank with confidence. DFT often gives a metal weak moments that the real one lacks, so this one's may not be real.", "Spin–orbit coupling takes the ground state's density of states at the Fermi level from 1.82 to 2.30 per eV per atom. So large a change may come from a sharp peak, and is then unreliable."]}, "run_times": {"this_property": ["Our DFT code, r²SCAN single point with Bader charges (9 atoms, 576 k-points, spin-polarised): 3.5 min on 4 vCPUs (AMD EPYC)."]}}